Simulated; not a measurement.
{"formula": "Ni14ZnGa", "space_group": "Amm2", "property": "magnetocrystalline anisotropy and orbital moments", "method": {"name": "r²SCAN with spin–orbit coupling, in the projected form, by second variation, summed by tetrahedra, without the spins' canting", "program": "dft", "known_error": "On 20 ferromagnetic metals in our tests, given their measured structures and orders, it had the measured easy direction for 16 and the anisotropy constant within a factor of two for 10, but another order can reverse its sign. r²SCAN has no unique form for spins that can tilt. On 60 random magnets with small cells, in the DFT code but with smearing, older PAW data and coarser k-meshes, the spin–orbit part in its multicollinear form, which we trust less, differed from the projected form's by a median of 21%, and had the other sign for 6."}, "notes": ["The anisotropy field is 2K/M, the magnetic hardness is √(K/μ₀M²), and the bound on the energy product is for a coercivity as large as that field.", "The anisotropy is for 0 K, and includes the dipolar energy. We haven't tested the orbital moments against measurements.", "An element's sites are numbered as they come in the structure.", "The remaining notes are on the crystal's structure and ground state.", "r²SCAN can give a metal moments that are too large, or that the real one lacks, and can choose the wrong order."], "structure": {"cell": {"a": 8.117, "b": 4.999, "c": 8.526}, "sites": [["Ni", "2a", 0, 0, 0.0001], ["Ni", "2a", 0, 0, 0.5002], ["Ni", "4c", 0.2468, 0, 0.1677], ["Ni", "4c", 0.2479, 0, 0.6676], ["Ni", "4d", 0, 0.2497, 0.7496], ["Ni", "4e", 0.5, 0.2497, 0.0868], ["Ni", "8f", 0.2467, 0.2498, 0.9186], ["Zn", "2b", 0.5, 0, 0.3377], ["Ga", "2b", 0.5, 0, 0.838]], "relaxed_in": "r²SCAN", "starting_structure": "a calculated one from the Alexandria database"}, "values": {"anisotropy_constant_MJ_per_m3": 0.21, "anisotropy_energy_meV_per_magnetic_atom": 0.019, "easy_axis": "c", "hard_axis": "a", "direction_is_clear_of_the_k_point_error": true, "anisotropy_field_T": 0.9, "magnetic_hardness_parameter": 0.88, "bound_on_the_energy_product_kJ_per_m3": 66, "spin_magnetisation_T": 0.58, "orbital_moments_μB": {"spins along c": {"Ni1": 0.057, "Ni2": 0.058, "Ni3": 0.055, "Ni4": 0.051, "Ni5": 0.049, "Ni6": 0.024, "Ni7": 0.042}, "spins along b": {"Ni1": 0.058, "Ni2": 0.059, "Ni3": 0.052, "Ni4": 0.049, "Ni5": 0.046, "Ni6": 0.02, "Ni7": 0.039}}}, "ground_state": {"method": "r²SCAN", "program": "dft", "energy_above_hull_meV_per_atom": 48, "magnetic_order": "ferromagnetic"}, "notes_on_the_results": {"notes": ["Spin–orbit coupling is added to the collinear state by second variation. In r²SCAN the spin moments within atomic spheres are Ni1 0.82, Ni2 0.82, Ni3 0.75, Ni4 0.73, Ni5 0.80, Ni6 0.39, Ni7 0.63 μB. The magnetic atoms are taken to be those of Ni1, Ni2, Ni3, Ni4, Ni5 and Ni7.", "The easiest direction is c. Spins along b cost 0.0185 meV per magnetic atom more, and along a, the hardest, 0.0522. The barrier between the first two is K = 0.206 MJ/m³, to within about 0.063 from the k-points and how they are summed.", "In meV per magnetic atom, the energy along b less that along c is made of +0.0207 from spin–orbit coupling in second variation with smearing, −0.0019 from removing the smearing and −0.0002 from the dipolar fields between the atoms (without a sample's shape). Half the change in each element's spin–orbit energy is Ni +0.0192, Zn +0.0007, Ga +0.0003. That splits what two elements cause together equally between them, and would add up to the first part if second order were exact.", "Orbital moments are means over a site's atoms, projected on orthogonalised (Löwdin) atomic orbitals, in second variation, and positive where parallel to the atom's spin.", "The dipolar part is summed over the spin density of the run without spin–orbit coupling. It leaves out each atom's field on itself, taking an atom to be all the points that lie nearest to it.", "In its projected form, r²SCAN sees the spin density only along the direction that is being tested, so a tilt of the spins away from that direction has no exchange field. Symmetry lets the spins cant when they lie along some of these directions. The projected form leaves out the energy of that canting, which can exceed the whole anisotropy, and reverse its sign.", "The finest k-mesh has 6,912 points. The directions' energies are summed on it by tetrahedra, which have no smearing but converge more slowly with the k-mesh. The density, the spin and orbital moments and the elements' shares have a Gaussian smearing of 0.1 eV. The PAW data and the cutoff, of 528 eV, are the defaults of the DFT code."]}, "run_times": {"this_property": ["r²SCAN single point (16 atoms, 256 k-points, spin-polarised): 49 s on 8 vCPUs (Intel Xeon).", "NumPy and SciPy, dipolar sum over the spin density: 5 s on 8 vCPUs (Intel Xeon).", "r²SCAN single point with force-theorem magnetic anisotropy, continued from the converged state, 2 runs (16 atoms, 256 k-points, spin-polarised): 8.5 min (2,048-point k-mesh for the non-self-consistent bands) and 21 min (6,912-point k-mesh for the non-self-consistent bands) on 8 vCPUs (Intel Xeon).", "Together these used 4.1 vCPU-hours."]}}